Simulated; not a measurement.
{"formula": "Ag2Ni3F8", "space_group": "C2/m", "property": "phonon spectrum", "method": {"name": "harmonic phonons by finite displacements in r²SCAN+U", "program": "The DFT code for the forces and phonopy 4.13 for the interpolation, with our own scripts for the force constants and sums", "known_error": "In our tests of r²SCAN on magnetic insulators, mostly with a U, the highest optical frequency at Γ, without any longitudinal shift, was typically 1% from the measured one and at worst 35% (17 crystals), and the entropy, which lacks the spins' part, up to 22% too low (4)."}, "notes": ["The force constants are from frozen waves at 6 distinct wavevectors, on a superlattice that is at least 10 Å across.", "The LO–TO splitting is from Born charges and ε∞ found by perturbation theory with PBEsol+U, on the crystal as relaxed in PBEsol+U, with a U of 6.2 eV on Ni, so the longitudinal modes and the highest frequency are less sure than the rest.", "The optical frequencies at Γ are without the shift of the longitudinal modes.", "The sums over the modes are given whether or not the crystal survives to each temperature, and leave out anharmonicity, thermal expansion and the spins' part.", "An instability between the calculated wavevectors could be missed, as could a weak one to a uniform strain.", "The Debye temperature is that of a Debye spectrum with the same mean frequency, and can lie far from the usual one, which rests on the sound waves.", "The dispersion's lines are in the reciprocal axes of the conventional cell, and run from Γ up to the wave that doubles the primitive cell. A point with * is interpolated, which is least sure for the lowest branches, and can make a real mode imaginary. At ζ = 0 the longitudinal modes have their shift for that direction.", "Wavevectors q are in the reciprocal axes of the conventional cell.", "The remaining notes are on the crystal's structure and ground state.", "In our tests on five chlorides and bromides, the gap in r²SCAN with a U was up to 1.5 eV too narrow. We have tested no fluoride, whose gap may be several eV too narrow.", "r²SCAN+U can choose the wrong magnetic order, or give one to a crystal that really has none."], "caution": "The crystal's structure or ground state is in some doubt; see the notes after the results.", "structure": {"cell": {"a": 11.56, "b": 6.119, "c": 5.25, "beta": 71.99}, "sites": [["Ag", "4i", 0.2733, 0, 0.1621], ["Ni", "2a", 0, 0, 0], ["Ni", "4h", 0, 0.2567, 0.5], ["F", "4i", 0.0946, 0, 0.5998], ["F", "4i", 0.3985, 0, 0.4399], ["F", "8j", 0.0989, 0.2242, 0.1148]], "relaxed_in": "r²SCAN+U (U = 2.4 eV on Ni)", "starting_structure": "a calculated one from the Alexandria database"}, "values": {"has_imaginary_modes": false, "highest_frequency_cm-1": 484, "optical_frequencies_at_gamma_cm-1": [66, 78, 80, 91, 94, 120, 125, 147, 155, 162, 173, 178, 198, 208, 242, 243, 260, 260, 274, 285, 294, 298, 322, 323, 357, 361, 363, 381, 386, 387, 390, 399, 425, 427, 430, 454], "highest_longitudinal_frequency_at_gamma_cm-1": 482, "frequencies_at_zone_boundary_cm-1": {"q = (1, 0, 0)": [36, 41, 53, 68, 77, 84, 89, 103, 114, 126, 141, 157, 167, 169, 178, 202, 209, 237, 241, 260, 260, 270, 280, 294, 297, 317, 330, 356, 358, 360, 379, 382, 394, 395, 415, 429, 435, 461, 484], "q = (1/2, 1/2, 0)": [39, 54, 55, 65, 76, 84, 89, 96, 122, 140, 148, 156, 158, 163, 184, 218, 219, 225, 232, 233, 271, 276, 290, 295, 306, 312, 334, 355, 370, 376, 378, 382, 393, 412, 414, 427, 438, 449, 458], "q = (1/2, 1/2, 1/2)": [41, 56, 57, 76, 76, 85, 88, 113, 119, 136, 137, 139, 164, 175, 195, 202, 209, 211, 236, 243, 255, 282, 289, 297, 318, 325, 348, 348, 358, 366, 375, 388, 391, 406, 413, 432, 440, 446, 460], "q = (1, 0, 1/2)": [48, 49, 52, 67, 72, 88, 90, 101, 113, 128, 148, 156, 162, 169, 176, 187, 204, 227, 231, 264, 268, 273, 281, 286, 316, 324, 331, 359, 360, 360, 376, 380, 400, 405, 426, 427, 429, 448, 475], "q = (0, 0, 1/2)": [50, 57, 72, 73, 78, 81, 86, 103, 103, 121, 146, 146, 162, 172, 187, 189, 196, 225, 237, 258, 270, 278, 280, 284, 322, 327, 343, 360, 363, 369, 377, 386, 394, 412, 414, 426, 427, 452, 455]}, "dispersion_cm-1": {"(ζ, 0, 0)": {"ζ = 0": [0, 0, 0, 66, 78, 80, 92, 94, 125, 126, 147, 162, 168, 173, 178, 198, 208, 242, 246, 260, 260, 275, 285, 294, 298, 322, 323, 357, 361, 372, 382, 386, 387, 390, 406, 427, 430, 454, 481], "ζ = 1/2*": [20, 26, 59, 65, 75, 76, 85, 93, 123, 127, 150, 160, 162, 172, 178, 200, 209, 240, 243, 260, 260, 273, 282, 295, 296, 320, 326, 357, 361, 366, 381, 382, 392, 392, 411, 428, 433, 458, 482], "ζ = 1": [36, 41, 53, 68, 77, 84, 89, 103, 114, 126, 141, 157, 167, 169, 178, 202, 209, 237, 241, 260, 260, 270, 280, 294, 297, 317, 330, 356, 358, 360, 379, 382, 394, 395, 415, 429, 435, 461, 484]}, "(0, ζ, 0)": {"ζ = 0": [0, 0, 0, 66, 80, 85, 91, 94, 120, 125, 147, 155, 162, 178, 178, 198, 212, 242, 243, 260, 260, 274, 285, 298, 302, 322, 323, 361, 363, 376, 381, 386, 390, 399, 423, 425, 430, 454, 463], "ζ = 1/2*": [42, 48, 61, 66, 71, 80, 90, 96, 128, 138, 149, 153, 158, 165, 184, 218, 220, 225, 231, 234, 271, 276, 291, 294, 305, 314, 332, 355, 367, 377, 378, 383, 394, 411, 423, 426, 432, 446, 462], "ζ = 1": [36, 41, 53, 68, 77, 84, 89, 103, 114, 126, 141, 157, 167, 169, 178, 202, 209, 237, 241, 260, 260, 270, 280, 294, 297, 317, 330, 356, 358, 360, 379, 382, 394, 395, 415, 429, 435, 461, 484]}, "(0, 0, ζ)": {"ζ = 0": [0, 0, 0, 66, 78, 80, 94, 100, 121, 125, 147, 155, 162, 173, 178, 199, 208, 242, 246, 260, 260, 274, 292, 294, 298, 322, 323, 357, 361, 374, 386, 387, 390, 399, 424, 427, 430, 454, 462], "ζ = 1/4*": [29, 33, 65, 73, 75, 77, 90, 101, 126, 132, 132, 137, 158, 167, 187, 190, 218, 236, 239, 257, 265, 275, 284, 287, 312, 323, 338, 357, 365, 369, 379, 389, 391, 405, 418, 427, 433, 452, 459], "ζ = 1/2": [50, 57, 72, 73, 78, 81, 86, 103, 103, 121, 146, 146, 162, 172, 187, 189, 196, 225, 237, 258, 270, 278, 280, 284, 322, 327, 343, 360, 363, 369, 377, 386, 394, 412, 414, 426, 427, 452, 455]}}, "density_of_states": {"bin_width_cm-1": 25, "percent_of_modes": [0, 4, 7, 8, 5, 6, 6, 4, 5, 6, 5, 7, 4, 3, 7, 8, 5, 7, 3, 0]}, "mean_frequency_cm-1": 248, "mean_frequency_by_element_cm-1": {"Ag": 86, "Ni": 232, "F": 295}, "debye_temperature_of_the_mean_frequency_K": 476, "widest_gap_cm-1": 0, "zero_point_energy_meV_per_atom": 46.1, "vibrational_free_energy_meV_per_atom": {"50 K": 46, "100 K": 43, "200 K": 28, "298 K": 5, "600 K": -107, "1000 K": -314}, "vibrational_entropy_J_per_K_mol_atoms": {"50 K": 3.0, "100 K": 8.4, "200 K": 18.9, "298 K": 27.0, "600 K": 43.1, "1000 K": 55.6}, "isochoric_heat_capacity_J_per_K_mol_atoms": {"50 K": 5.1, "100 K": 11.2, "200 K": 18.7, "298 K": 21.7, "600 K": 24.0, "1000 K": 24.6}, "isochoric_specific_heat_at_298_K_J_per_g_K": 0.518, "mean_on_site_force_constant_N_per_m": {"Ag": 59, "Ni": 238, "F": 111}, "rms_displacement_along_one_axis_at_298_K_Å": {"Ag": 0.128, "Ni": 0.1, "F": 0.12}, "rms_displacement_along_one_axis_at_0_K_Å": {"Ag": 0.047, "Ni": 0.043, "F": 0.063}, "rms_displacement_by_axis_at_298_K_Å": {"Ag": {"a": 0.112, "b": 0.14, "c": 0.134}, "Ni": {"a": 0.109, "b": 0.095, "c": 0.093}, "F": {"a": 0.123, "b": 0.116, "c": 0.119}}}, "ground_state": {"method": "r²SCAN+U", "program": "dft", "energy_above_hull_meV_per_atom": 44, "magnetic_order": "ferromagnetic", "kind_of_order_is_decided_in_this_method": false}, "notes_on_the_results": {"notes": ["The zone's boundary is listed only where a wave doubles the cell. The softest mode there has 50% of its kinetic energy on Ni, 38% on F and 12% on Ag, and moves the atoms mostly along b.", "The spectrum has no gap wider than 6 cm⁻¹.", "The forces are those of its calculated ferromagnetic order at 0 K.", "The remaining notes are on the crystal's structure and ground state.", "The crystal's relaxation moved far from the starting structure.", "The magnetic order is undecided, since the lowest states are too close to rank with confidence.", "The gap depends on the order: in r²SCAN+U and on the same k-points, another state, with opposed spins and no net moment, has a gap that is 0.11 eV wider."]}, "run_times": {"this_property": ["r²SCAN+U single point, 106 runs (spin-polarised): from 22 s (13 atoms, 128 k-points) to 2.2 min (26 atoms, 64 k-points) on 16 vCPUs (AMD EPYC), summing to 2.0 h.", "PBEsol+U single point (13 atoms, 60 k-points, spin-polarised): 11 s on 4 vCPUs (AMD EPYC).", "PBEsol+U relaxation, 2 runs (13 atoms, spin-polarised): 12 s (60 k-points, 7 steps) and 18 s (216 k-points, 2 steps) on 16 vCPUs (AMD EPYC).", "PBEsol+U single point with band energies, 2 runs (13 atoms, 216 k-points, spin-polarised): 8 s (bands at 10 k-points) and 21 s (bands at 110 k-points) on 16 vCPUs (AMD EPYC).", "PBEsol+U DFPT permittivity and Born charges with their ground state (13 atoms, 84 k-points, further k-points of its own for the field's response, spin-polarised): 47 s on 16 vCPUs (AMD EPYC).", "phonopy, phonon spectrum and thermal properties from given force constants (13 atoms): 8 s on 4 vCPUs (AMD EPYC).", "phonopy, phonon density of states from given force constants (13 atoms): 4 s on 4 vCPUs (AMD EPYC).", "phonopy, phonon dispersion from given force constants (13 atoms): 2 s on 4 vCPUs (AMD EPYC).", "Together these used 32 vCPU-hours."]}}